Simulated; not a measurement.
{"formula": "KTlCaCl6", "space_group": "P-31c", "property": "effective masses", "method": {"name": "r²SCAN+rVV10 without spin–orbit coupling or phonons, as the bare bands' conductivity masses, averaged over each edge's carriers at 300 K", "program": "The DFT code and BoltzTraP2 26.3.1", "known_error": "We have no test on bands as narrow as its holes', whose masses depend strongly on the functional, and whose real carriers often hop as small polarons, while in our tests the electrons' masses of 12 semiconductors were 8% off HSE06's."}, "notes": ["A carrier's mass is the harmonic mean over directions.", "The distance to the next band is the least at one k-point, among the states within 0.1 eV of the edge.", "A density-of-states mass gives the effective density of states at 300 K, and can lie under the conductivity mass where a band isn't parabolic.", "Coordinates of k are in the reciprocal axes of the conventional cell.", "The remaining notes are on the crystal's structure and ground state.", "The gap of a halide in r²SCAN+rVV10 is typically 25 to 35% too narrow, by our tests."], "values": {"electron_mass_mₑ": 2.0, "electron_masses_by_direction_mₑ": {"in the ab plane": 1.7, "along c": 3.1}, "electron_density_of_states_mass_mₑ": 1.7, "effective_density_of_conduction_states_at_300_K_per_cm3": 5.3e+19, "conduction_bottom_at": "Γ", "distance_to_the_next_conduction_band_eV": 0.0, "hole_mass_mₑ": 14, "hole_masses_by_direction_mₑ": {"in the ab plane": 19, "along c": 8.6}, "hole_density_of_states_mass_mₑ": 21, "effective_density_of_valence_states_at_300_K_per_cm3": 2.4e+21, "valence_top_at": "near k = (0.42, −0.21, 0.43)", "distance_to_the_next_valence_band_eV": 0.0}, "structure": {"cell": {"a": 6.934, "c": 13.007}, "sites": [["K", "2b", 0, 0, 0], ["Tl", "2c", "1/3", "2/3", 0.25], ["Ca", "2d", "2/3", "1/3", 0.25], ["Cl", "12i", 0.0137, 0.3751, 0.134]], "relaxed_in": "r²SCAN+rVV10", "starting_structure": "a calculated one from the Alexandria database"}, "ground_state": {"method": "r²SCAN+rVV10", "program": "dft", "energy_above_hull_meV_per_atom": 14, "magnetic_order": "none"}, "run_times": {"this_property": ["r²SCAN+rVV10 single point with band energies, 5 runs (18 atoms, 32 k-points): from 13 s (bands at 24 k-points) to 53 s (bands at 320 k-points) on 16 vCPUs (Intel Xeon), summing to 2.5 min.", "r²SCAN+rVV10 single point with band energies (18 atoms, 32 k-points, bands at 1 k-point): 11 s on 4 vCPUs (Intel Xeon).", "BoltzTraP2, band interpolation and Boltzmann transport (18 atoms, 17 bands, 233 irreducible k-points): 6 s on 4 vCPUs (AMD EPYC).", "Together these used 41 vCPU-minutes."]}}